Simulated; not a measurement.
{"film": "organosilicate glass (SiCOH) with one methyl group to each Si", "guest": "Ga", "method": "Plane-wave PAW DFT in our DFT code, at Γ, in fixed periodic cells with one added atom of the guest. Many starts were proposed by a learned potential, and r²SCAN found every structure here, with a cutoff of 330 eV, coarse grids and a held total spin. Energies are single points at those structures, with a free spin and the program's search for lower electronic states, in r²SCAN, r²SCAN+rVV10 and PBEsol at 570 eV, and in HSE06 and DD-PBE0 at 510 eV. (The cutoffs are smooth, and the program's warnings quote their upper ends, 10% higher.) Another method may prefer another site, spin or path than r²SCAN's. DD-PBE0 is PBE0 with 1/ε∞ of exact exchange, here 0.47. A full shell with a wide gap was tested for a magnetic state only in r²SCAN. There is no spin–orbit coupling, and no thermal or zero-point term. A cell's highest filled and lowest empty Kohn–Sham levels are given where they lie at the guest, shifted for its images, which can put them outside the gap.", "cells": "The film is modelled by 5 periodic cells, with no surface, which were chosen from 12 for a low energy and a wide gap. Each was built from chosen groups, with no dangling bond, by Wooten, Winer and Weaire's bond switching on our own rough springs, at a chosen 1.3 g/cm³, so its chemistry is assumed, and a deposited film has more defects. The learned potential PET-MAD-S 1.6 then relaxed each, with or without a brief anneal, and kept whichever of 70 or more local disturbances lowered it, and r²SCAN+rVV10 relaxed it to zero stress. This record uses 3 of them.", "check_against_measurements": "We found no measured energy of solution or charge level to check these against. Ten ions' bonds in silica, two silicate glasses and As₂Se₃ were a mean of 3.7% from those in X-ray absorption, and mostly too long, which missed our mark of 3%. The measured ions have compensating charges nearby, which these lack, and six are in a glass of another composition.", "known_errors": "Cells scatter by a median 0.14 eV, and in 10 trials another seed's first search moved the stablest energy by a mean of 0.15 eV (each about 6% of a typical one), and at worst by 0.65 eV. In cells four times as large, 9 energies at charge +1 moved by a mean of 0.02 eV (about 1%), 16 at +2 by 0.10 eV (2%), and 10 at higher charges by 0.25 eV (5%), and at worst by 0.53 eV. About a tenth of charged sites have a potential that is centred away from the guest, and can be further off. VASP's r²SCAN, at the same structures, differed from 21 energies of solution by a mean of 0.04 eV (1.5%). A search twice as hard found a site over 0.1 eV lower for 16 of 81 charges, and ended that much higher for 3. Real films have rarer and deeper sites, and other defects, than a few small cells do, and their density may differ.", "film_alone": {"atoms_in_a_cell": {"Si": 22, "C": 22, "O": 33, "H": 66}, "density_g_per_cm3": 1.5, "r²SCAN_permittivity_at_Γ_as_a_median_of_three_cells": {"static": 3.07, "optical": 2.14}, "gap_at_Γ_eV": {"r²SCAN": 6.06, "r²SCAN+rVV10": 5.91, "PBEsol": 5.47, "HSE06": 6.88, "DD-PBE0": 9.55}}, "definitions": "An energy of solution is that of moving one atom from its own crystal (orthorhombic (α) Ga, relaxed in each semilocal method on a dense mesh), or from the vacuum, to the lowest site found in a cell. Any electrons go to or from the middle of that method's gap. A real contact sets another Fermi level, and each eV higher adds the charge × 1 eV, so a negative energy needn't mean that the metal dissolves. A charge is the whole cell's, and needn't be the guest's oxidation state. Its images are corrected by Kumagai and Oba's scheme. Charges from 0 to +2 were tried. A learned potential relaxed over 100 starts in a cell, in its voids and its bonds, and at each charge r²SCAN relaxed the lowest few and some others. The guest replaces no atom, so a slow reaction with the film could end lower. A charge has values only if r²SCAN leaves no loose electron, hole or spin in the film in at least half of the cells, though the film's own bonds may take up or give a pair of electrons. A level under 0 or over the gap lies in a band. Two of the film's atoms count as bonded up to 0.33 Å over their covalent radii's sum, unless both are Si, Ge, B or P and they share two or more N, O or C neighbours. A bond is listed as broken or made only if their distance also changes by over 0.5 Å, and a metal's contacts with metals, Si or Ge aren't listed.", "stablest_charge_at_mid-gap": {"r²SCAN": "+1", "r²SCAN+rVV10": "+1", "PBEsol": "+1", "HSE06": "+1", "DD-PBE0": "+1"}, "its_mean_energy_of_solution_eV": {"from_its_crystal": {"r²SCAN": 1.65, "r²SCAN+rVV10": 1.52, "PBEsol": 1.57}, "from_the_free_atom": {"r²SCAN": -1.18, "r²SCAN+rVV10": -1.51, "PBEsol": -1.5, "HSE06": -1.22, "DD-PBE0": -1.43}}, "references'_moments_μB": {"the_free_atom": 1.0}, "mean_charge_levels_over_the_valence_edge_eV": {"r²SCAN": {"+2/+1": -0.54, "+1/0": 3.92}, "r²SCAN+rVV10": {"+2/+1": -0.52, "+1/0": 3.9}, "PBEsol": {"+2/+1": -0.78, "+1/0": 3.84}, "HSE06": {"+2/+1": -0.01, "+1/0": 4.61}, "DD-PBE0": {"+2/+1": 1.67, "+1/0": 6.18}}, "methods_agree_on": {"the_stablest_charge": true, "the_sign_from_its_crystal": true, "the_sign_from_the_free_atom": true}, "by_charge": {"0": {"mean_from_its_crystal_eV": {"r²SCAN": 2.55, "r²SCAN+rVV10": 2.47, "PBEsol": 2.67}, "mean_from_the_free_atom_eV": {"r²SCAN": -0.29, "r²SCAN+rVV10": -0.56, "PBEsol": -0.39, "HSE06": -0.05, "DD-PBE0": -0.02}, "r²SCAN_lowest_sites": {"cell 1": {"from_its_crystal_eV": 2.52, "film's_bonds_changed": "none", "neighbours_Å": "none (the nearest is O at 2.74)", "guest's_Bader_charge_e": 0.14, "cell's_moment_μB": 1.0, "guest's_Hirshfeld_moment_μB": 0.64, "highest_filled_level": {"over_the_film's_valence_edge_eV": 4.51, "share_on_the_guest": 0.55}, "lowest_empty_level": {"over_the_film's_valence_edge_eV": 5.57, "share_on_the_guest": 0.54}, "atoms_within_3.6_Å_of_the_guest_xyz": "O 2.34 -1.16 -0.82; H -1.67 -2.03 -0.81; H -2.77 0.67 -0.36; O 2.48 1.40 -0.75; H -1.20 1.82 -2.10; H -0.09 -1.69 2.67; H -1.32 1.79 2.38; H 0.44 2.45 -2.14; H 0.10 -2.62 -2.21; Si 3.11 0.10 -1.50; H -1.28 -3.27 0.39; O 1.49 -3.17 0.57; C -2.06 -2.90 -0.28"}, "cell 2": {"from_its_crystal_eV": 2.61, "film's_bonds_changed": "none", "neighbours_Å": "none (the nearest is H at 2.64)", "guest's_Bader_charge_e": 0.13, "cell's_moment_μB": 1.0, "guest's_Hirshfeld_moment_μB": 0.67, "highest_filled_level": {"over_the_film's_valence_edge_eV": 4.08, "share_on_the_guest": 0.57}, "lowest_empty_level": {"over_the_film's_valence_edge_eV": 5.2, "share_on_the_guest": 0.53}, "atoms_within_3.6_Å_of_the_guest_xyz": "H -0.60 2.45 -0.77; H -0.20 -1.69 -2.10; H 0.95 2.61 0.09; H 2.28 -1.46 1.35; O 0.36 0.34 3.05; C 0.29 3.07 -0.66; H -2.96 -1.35 -0.25; H 0.83 3.08 -1.61; C -0.94 -1.93 -2.87; H -2.92 0.51 2.02"}, "cell 3": {"from_its_crystal_eV": 2.5, "film's_bonds_changed": "none", "neighbours_Å": "none (the nearest is O at 2.69)", "guest's_Bader_charge_e": 0.13, "cell's_moment_μB": 1.0, "guest's_Hirshfeld_moment_μB": 0.65, "highest_filled_level": {"over_the_film's_valence_edge_eV": 4.44, "share_on_the_guest": 0.57}, "lowest_empty_level": {"over_the_film's_valence_edge_eV": 5.57, "share_on_the_guest": 0.5}, "atoms_within_3.6_Å_of_the_guest_xyz": "O -2.33 0.58 1.22; H 0.69 0.30 2.60; O -2.61 -0.39 -1.21; H 1.46 -0.88 -2.52; H 0.22 2.94 -1.21; H -0.53 1.15 -2.95; H 1.64 0.86 -2.77; Si -3.33 -0.29 0.25; H 2.31 -0.38 2.43; C 1.74 0.42 2.90; H -0.02 -2.76 -2.19; H -0.55 -3.26 1.21"}}}, "+1": {"mean_from_its_crystal_eV": {"r²SCAN": 1.65, "r²SCAN+rVV10": 1.52, "PBEsol": 1.57}, "mean_from_the_free_atom_eV": {"r²SCAN": -1.18, "r²SCAN+rVV10": -1.51, "PBEsol": -1.5, "HSE06": -1.22, "DD-PBE0": -1.43}, "r²SCAN_lowest_sites": {"cell 1": {"from_its_crystal_eV": 1.5, "charge_correction_in_that_eV": 0.52, "film's_bonds_changed": "none", "neighbours_Å": "O 2.31, O 2.36", "guest's_Bader_charge_e": 0.82, "cell's_moment_μB": 0, "lowest_empty_level": {"over_the_film's_valence_edge_eV": 4.35, "share_on_the_guest": 0.53}, "atoms_within_3.6_Å_of_the_guest_xyz": "O 1.28 -0.92 -1.69; O 1.63 1.48 0.83; O 1.52 -1.67 1.45; O 1.41 1.61 -1.71; H -1.64 -1.97 1.58; O 0.36 -2.98 -0.48; Si 1.77 2.56 -0.42; Si 0.57 -2.98 1.13; Si 2.03 0.32 -2.50; H -0.70 1.39 2.85; Si 1.06 -2.56 -1.89; H -2.69 -1.40 -1.60; H -2.78 1.68 1.16; Si 1.72 1.66 2.50; C -1.06 -2.82 1.97"}, "cell 2": {"from_its_crystal_eV": 1.82, "charge_correction_in_that_eV": 0.53, "film's_bonds_changed": "none", "neighbours_Å": "O 2.23, O 2.34", "guest's_Bader_charge_e": 0.81, "cell's_moment_μB": 0, "lowest_empty_level": {"over_the_film's_valence_edge_eV": 3.93, "share_on_the_guest": 0.52}, "atoms_within_3.6_Å_of_the_guest_xyz": "O -0.50 0.62 -2.08; O 1.37 -0.98 -1.63; H -1.26 -2.21 0.41; H -2.22 -1.49 -0.92; H -0.18 2.67 0.97; Si 0.74 -0.13 -2.91; H -1.66 2.00 1.71; C -1.92 -2.42 -0.43; O 3.03 0.63 -0.52; Si 2.91 -0.92 -0.97; H 2.42 -1.77 1.31; C -0.78 2.62 1.89; H -3.00 1.38 -0.57; H -0.17 2.15 2.67; Si -1.58 1.85 -2.52; H -1.37 -3.02 -1.15"}, "cell 3": {"from_its_crystal_eV": 1.65, "charge_correction_in_that_eV": 0.53, "film's_bonds_changed": "none", "neighbours_Å": "O 2.38, O 2.39", "guest's_Bader_charge_e": 0.83, "cell's_moment_μB": 0, "lowest_empty_level": {"over_the_film's_valence_edge_eV": 4.1, "share_on_the_guest": 0.52}, "atoms_within_3.6_Å_of_the_guest_xyz": "O 1.63 -0.66 1.61; O -1.92 -1.24 -0.70; O 0.19 -2.60 -0.39; O -0.69 -0.43 2.54; H -2.64 1.14 0.95; H 0.25 -0.24 -3.04; H -2.45 1.82 -0.67; Si 0.87 -0.19 3.00; Si -1.33 -2.75 -1.01; H 3.00 -0.41 -1.15; C -3.10 1.21 -0.04; Si 3.01 -1.41 1.09; Si -3.38 -0.45 -0.77"}}}, "+2": {"mean_from_its_crystal_eV": {"r²SCAN": 5.22, "r²SCAN+rVV10": 4.99, "PBEsol": 5.08}, "mean_from_the_free_atom_eV": {"r²SCAN": 2.38, "r²SCAN+rVV10": 1.96, "PBEsol": 2.02, "HSE06": 2.23, "DD-PBE0": 1.67}, "r²SCAN_lowest_sites": {"cell 1": {"from_its_crystal_eV": 4.99, "charge_correction_in_that_eV": 2.09, "film's_bonds_changed": "none", "neighbours_Å": "O 1.97, O 1.97, O 2.00", "guest's_Bader_charge_e": 1.4, "cell's_moment_μB": 1.0, "guest's_Hirshfeld_moment_μB": 0.64, "lowest_empty_level": {"over_the_film's_valence_edge_eV": -0.0, "share_on_the_guest": 0.58}, "atoms_within_3.6_Å_of_the_guest_xyz": "O 0.98 1.58 0.66; O 0.72 -0.69 -1.70; O 0.78 -1.36 1.23; O 0.75 1.81 -1.85; O -0.35 -2.73 -0.63; Si -0.15 -2.79 0.99; Si 1.12 2.76 -0.58; Si 1.40 0.55 -2.67; Si 0.39 -2.35 -2.03; Si 0.98 1.89 2.37; H -2.31 -1.74 1.45; Si 1.93 -1.01 2.48; O 1.43 0.46 2.96; H -1.44 1.60 2.60"}, "cell 2": {"from_its_crystal_eV": 5.62, "charge_correction_in_that_eV": 2.1, "film's_bonds_changed": "none", "neighbours_Å": "O 2.00, O 2.01, O 2.05", "guest's_Bader_charge_e": 1.39, "cell's_moment_μB": 1.0, "guest's_Hirshfeld_moment_μB": 0.54, "highest_filled_level": {"over_the_film's_valence_edge_eV": -1.66, "share_on_the_guest": 0.39}, "lowest_empty_level": {"over_the_film's_valence_edge_eV": -0.13, "share_on_the_guest": 0.47}, "atoms_within_3.6_Å_of_the_guest_xyz": "O 0.38 1.78 -0.83; O -1.07 -0.77 -1.52; O 1.79 -1.00 0.11; H -1.19 0.73 1.79; O 2.27 1.39 0.86; O 0.40 -2.79 -1.07; Si -0.12 -1.94 -2.35; Si 2.00 2.28 -0.48; Si 2.86 -0.11 1.15; H 1.78 -0.37 -2.55; Si -2.44 0.18 -1.96; H -3.02 1.14 0.26; Si 1.84 -2.67 -0.30; Si -0.65 2.64 -1.95; C -1.81 0.79 2.70; O -1.69 1.52 -2.48; H 1.45 -0.51 3.13; C -3.46 0.46 -0.47; C 1.23 -1.04 -3.21"}, "cell 3": {"from_its_crystal_eV": 5.04, "charge_correction_in_that_eV": 2.12, "film's_bonds_changed": "none", "neighbours_Å": "O 2.02, O 2.05, O 2.08, O 2.11", "guest's_Bader_charge_e": 1.41, "cell's_moment_μB": 1.0, "guest's_Hirshfeld_moment_μB": 0.62, "highest_filled_level": {"over_the_film's_valence_edge_eV": -1.52, "share_on_the_guest": 0.54}, "lowest_empty_level": {"over_the_film's_valence_edge_eV": 0.26, "share_on_the_guest": 0.56}, "atoms_within_3.6_Å_of_the_guest_xyz": "O -0.49 0.14 1.96; O 0.26 -1.96 -0.54; O -1.75 -0.65 -0.93; O 1.78 0.05 1.13; Si 1.06 0.59 2.54; Si -1.21 -2.18 -1.36; H -2.35 1.87 0.52; H 0.69 0.37 -3.15; Si 3.22 -0.74 0.70; Si -3.17 0.26 -1.16; H -2.07 2.45 -1.13; C -2.77 1.92 -0.48; Si 1.65 -2.98 -0.62; Si -1.96 0.13 2.86; O -2.95 -0.64 1.85; O 1.09 2.18 2.57; O 2.72 -2.25 0.34; H 3.23 0.14 -1.58"}}}}, "run_times": ["the guest's starting places, by geometry alone, 3 runs: 16 to 17 s each on 4 vCPUs (AMD EPYC).", "relaxations with a learned potential, and not DFT, 18 runs (144 atoms): 6 to 38 s each on one shared H100.", "relaxations at each charge, in r²SCAN at the searches' cutoff, in our DFT code, 3 runs (144 atoms): 1,802 to 2,106 s each on 8 vCPUs (AMD EPYC 9755).", "single points in r²SCAN, then r²SCAN+rVV10, then PBEsol, with the search for lower states, in our DFT code, 12 runs (143 to 144 atoms): 48 to 334 s each on 8 vCPUs (AMD EPYC, Intel Xeon).", "single points in HSE06, then DD-PBE0, with the search for lower states, in our DFT code, 3 runs (143 atoms): 13 to 17 s each on one H200.", "single points in HSE06, then DD-PBE0, with the search for lower states, in our DFT code, 7 runs (144 atoms): 17 to 36 s each on one H100.", "relaxations of the film with the guest taken out, in r²SCAN at the searches' cutoff, in our DFT code, 3 runs (143 atoms): 487 to 696 s each on 4 vCPUs (Intel Xeon).", "single points in HSE06, then DD-PBE0, with the search for lower states, in our DFT code, 2 runs (144 atoms): 197 to 848 s each on 16 vCPUs (Intel Xeon).", "single points in r²SCAN, with the search for lower states, in our DFT code (143 atoms): 116 s on 8 vCPUs (AMD EPYC).", "the free atom in r²SCAN, in our DFT code (1 atoms): 166 s on 8 vCPUs (AMD EPYC).", "the free atom in r²SCAN+rVV10, in our DFT code (1 atoms): 173 s on 8 vCPUs (AMD EPYC).", "the free atom in PBEsol, in our DFT code (1 atoms): 154 s on 8 vCPUs (AMD EPYC).", "the free atom in HSE06, in our DFT code (1 atoms): 164 s on 8 vCPUs (AMD EPYC).", "the free atom in DD-PBE0, in our DFT code (1 atoms): 377 s on 8 vCPUs (AMD EPYC).", "the guest's own crystal, relaxed in r²SCAN, in our DFT code (4 atoms): 36 s on 8 vCPUs (AMD EPYC).", "the guest's own crystal, relaxed in r²SCAN+rVV10, in our DFT code (4 atoms): 31 s on 8 vCPUs (AMD EPYC).", "the guest's own crystal, relaxed in PBEsol, in our DFT code (4 atoms): 22 s on 8 vCPUs (AMD EPYC)."]}